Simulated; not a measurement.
{"formula": "Nb5Ga3", "space_group": "I4/mcm", "property": "relaxed structure and ground state", "method": {"name": "optB88-vdW", "program": "VASP 6.6.1", "in_general": "The crystal is relaxed with density functional theory in VASP, a plane-wave PAW code, using optB88-vdW, a nonlocal van der Waals functional, with spin. DFT starts from a learned potential's guess (PET-MAD or PET-OMat) where that lies near the starting structure, and from the starting structure too where the guess goes far. A few collinear magnetic orders are tried wherever a moment survives, and the relaxation keeps the starting symmetry unless such an order lowers it. All this is at 0 K, for perfectly ordered crystals, without zero-point energy, spin–orbit coupling or a Hubbard U. VASP gives the energies, forces and stresses, and our own optimiser moves the atoms and the cell, with the stress corrected for the finite cutoff."}, "values": {"volume_Å3_per_atom": 16.98, "density_g_per_cm3": 8.24, "formation_energy_eV_per_atom": -0.301, "band_gap_eV": 0.0, "magnetic_order": "none"}, "structure": {"cell": {"a": 10.345, "c": 5.077}, "sites": [["Nb", "4b", 0, 0.5, 0.25], ["Nb", "16k", 0.0761, 0.2218, 0], ["Ga", "4a", 0, 0, 0.25], ["Ga", "8h", 0.1654, 0.6654, 0]], "relaxed_in": "optB88-vdW", "starting_structure": "a calculated one from the Alexandria database", "before_relaxation": {"space_group": "I4/mcm", "cell": {"a": 10.311, "c": 5.068}, "sites": [["Nb", "4b", 0, 0.5, 0.25], ["Nb", "16k", 0.0754, 0.2207, 0], ["Ga", "4a", 0, 0, 0.25], ["Ga", "8h", 0.1652, 0.6652, 0]]}}, "notes_on_the_results": {"notes": ["Relaxed Nb₅Ga₃: space group I4/mcm, 16 atoms in the primitive cell, 16.98 Å³ per atom, 8.24 g/cm³", "Neighbours: Nb1 has 10 Nb (2 at 2.54 and 8 at 3.24 Å) and 4 Ga at 2.73 Å. Nb2 has 6 Ga (3 at 2.74, 1 at 2.76 and 2 at 2.94 Å) and 9 Nb at 2.96 to 3.43 Å. Ga1 has 2 Ga at 2.54 Å and 8 Nb at 2.74 Å. Ga2 has 10 Nb at 2.73 to 2.94 Å.", "Formation energy: −0.301 eV per atom, from bcc Nb (space group Im-3m) and α-Ga (space group Cmce).", "Magnetism: no moments. No lower state came from starting with parallel spins.", "Band gap (optB88-vdW): none, so it is a metal. The density of states at the Fermi level, averaged over about 0.1 eV, is 0.60 per eV per atom."]}, "run_times": {"this_calculation": ["The learned potential PET-MAD, first guess at the structure, which DFT may not use (16 atoms): 9 s on 4 vCPUs (Intel Xeon).", "VASP, optB88-vdW single point, 4 runs (16 atoms): from 54 s (81 k-points, light settings) to 5.5 min (81 k-points, spin-polarised, light settings) on 32 vCPUs (AMD EPYC), summing to 10 min.", "The learned potential PET-OMat, finite-difference Hessian to precondition DFT's relaxation (16 atoms): 8 s on 4 vCPUs (Intel Xeon).", "VASP, optB88-vdW relaxation (16 atoms, 81 k-points, 4 steps): 6.8 min on 32 vCPUs (AMD EPYC).", "VASP, optB88-vdW single point with band energies (16 atoms, 160 k-points, bands at 67 k-points): 4.4 min on 32 vCPUs (AMD EPYC).", "Together these used 11 vCPU-hours."]}}